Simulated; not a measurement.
{"formula": "BaAg5Cd", "space_group": "I-4m2", "property": "electric field gradients and quadrupole couplings", "method": {"name": "r²SCAN", "program": "dft", "known_error": "In our tests on 74 crystals, 83 quadrupole couplings of various elements lay typically 10% from the measured ones, and within 25% four times in five, though small ones can be far off."}, "notes": ["The gradients are for atoms at rest. Vzz is the tensor's principal value of largest size. A coupling is the size of eQVzz/h, for the isotope's tabulated quadrupole moment Q (Stone, IAEA, INDC(NDS)-0833, 2021). A site's number counts its element's sites in the structure's order."], "caution": "Some of these results are doubtful; see the notes after them.", "values": {"sites": {"Ba": {"Vzz_1e21_V_per_m2": -3.35, "asymmetry": 0.0, "Vzz_axis": "along c", "isotope": "137Ba", "quadrupole_coupling_size_MHz": 19.1, "highest_NQR_line_MHz": 9.55}, "Ag1": {"Vzz_1e21_V_per_m2": -1.26, "asymmetry": 0.0}, "Ag2": {"Vzz_1e21_V_per_m2": -7.63, "asymmetry": 0.7}, "Cd": {"Vzz_1e21_V_per_m2": -3.42, "asymmetry": 0.0}}}, "structure": {"cell": {"a": 7.356, "c": 5.649}, "sites": [["Ba", "2a", 0, 0, 0], ["Ag", "2c", 0, 0.5, 0.25], ["Ag", "8g", 0.309, 0.309, 0], ["Cd", "2d", 0, 0.5, 0.75]], "relaxed_in": "r²SCAN", "starting_structure": "a calculated one, made by putting other elements into a structure from the Materials Project or the Crystallography Open Database and relaxing it with the learned potential PET-OMat"}, "ground_state": {"method": "r²SCAN", "program": "dft", "energy_above_hull_meV_per_atom": 25, "magnetic_order": "none"}, "notes_on_the_results": {"notes": ["At Ba, a coarser mesh of k-points changes the gradient by 5%.", "At Ag1, Ag2 and Cd, a coarser mesh of k-points may change the gradient by up to a quarter, or by 0.04 × 10²¹ V/m² where it is small.", "The remaining notes are on the crystal's structure and ground state.", "The crystal lies 25 meV per atom above another structure of this formula, one from Alexandria in space group Pnma."]}, "run_times": {"this_property": ["r²SCAN single point with electric field gradients (7 atoms, 2,592 k-points): 53 s on 16 vCPUs (Intel Xeon).", "r²SCAN single point with electric field gradients (7 atoms, 11×11×11 k-mesh): 58 s on 4 vCPUs (Intel Xeon).", "Together these used 18 vCPU-minutes."]}}